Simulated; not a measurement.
{"formula": "BaInMoF6", "space_group": "P-3", "property": "refractive index and optical absorption", "method": {"name": "r²SCAN+U by independent particles, moved to HSE06's gap, without excitons, local fields, phonons or spin–orbit coupling", "program": "dft", "known_error": "We have no test on magnets, and in our tests on 54 other crystals with direct gaps over 1.2 eV, it missed the refractive index measured below the gap by 3% on average."}, "notes": ["In a magnet one shift for all transitions is crude, and those within an ion's own shell, which colour many such crystals, are missing.", "Spin–orbit coupling, which is left out, may change the gap and this spectrum.", "The onsets share the error of HSE06's gap. In our one test on a magnet of a 4d or 5d metal HSE06's gap was about 2 eV wider than the measured one, and in 44 magnetic insulators of 3d metals it missed by 0.7 eV on average.", "The remaining notes are on the crystal's structure and ground state.", "The gap in r²SCAN+U may be too narrow, but a U on Mo or W can also open a gap in a crystal that is really a metal.", "r²SCAN+U can choose the wrong magnetic order, or give one to a crystal that really has none."], "caution": "The crystal's structure or ground state is in some doubt; see the notes after the results.", "structure": {"cell": {"a": 6.639, "c": 8.344}, "sites": [["Ba", "2d", "1/3", "2/3", 0.1918], ["In", "1a", 0, 0, 0], ["In", "1b", 0, 0, 0.5], ["Mo", "2d", "1/3", "2/3", 0.749], ["F", "6g", 0.0422, 0.3982, 0.6405], ["F", "6g", 0.0895, 0.6812, 0.8955]], "relaxed_in": "r²SCAN+U (U = 2.7 eV on Mo)", "starting_structure": "a calculated one from the Alexandria database"}, "values": {"refractive_index_at_long_wavelengths": 1.76, "electronic_permittivity": 3.1, "refractive_index_at_589_nm": 1.84, "refractive_index_at_589_nm_by_polarisation": {"across c": 1.77, "along c": 1.98}, "birefringence_at_long_wavelengths": 0.101, "birefringence_at_589_nm": 0.21, "abbe_number": 9.2, "onset_of_direct_absorption_at_1_per_μm_eV": 2.94, "onset_above_band_gap_eV": 0.18, "onset_of_direct_absorption_at_10_per_μm_eV": 3.07, "direct_absorption_at_589_nm_per_μm": 0, "efficiency_of_an_ideal_solar_cell_0.5_μm_thick_by_direct_absorption_percent": 4.9}, "ground_state": {"method": "r²SCAN+U", "program": "dft", "energy_above_hull_meV_per_atom": 111, "magnetic_order": "antiferromagnetic", "kind_of_order_is_decided_in_this_method": false}, "notes_on_the_results": {"notes": ["Every transition is moved up by 0.22 eV, which makes the least direct gap 2.94 eV, as in HSE06. The band gap in HSE06 is 2.76 eV, and without phonons nothing is absorbed between the two.", "The transition across r²SCAN+U's least direct gap, at Γ, is allowed: its Kane energy 2|p|²/m is 1.68 eV, as a mean over polarisations (0.00 across c and 5.0 along c).", "Some polarisation reaches 1 per μm at 2.94 eV, and at 3.27 eV all of them do, a spread of 0.33 eV. By axis, it is first reached at 3.27 eV across c and 2.94 eV along c.", "Up to 10 eV, the mean ε₂, smoothed, has peaks of 1.5 at 3.2 eV, 1.7 at 3.6 eV, 3.1 at 5.6 eV and 2.7 at 9.1 eV.", "Sunlight (AM1.5G) offers 3.4 mA/cm² above the band gap of 2.76 eV, of which a film 500 nm thick on a mirror, with no reflection at its front, absorbs 2.2 by direct transitions. With only the radiative loss of a perfect absorber with that gap, a film's efficiency would be 4.9%.", "The remaining notes are on the crystal's structure and ground state.", "The crystal's relaxation began in space group P-31c with 18 atoms in the primitive cell, and didn't keep that symmetry.", "The lowest calculated mixture of competing phases rests on the fitted energy of Mo, with which that metal's compounds are usually off by 0.1 eV for each of its atoms, and seldom by over 0.3. Alloys and other metal-rich compounds of Mo are left out in r²SCAN+U, and one of them might lower the mixture.", "The magnetic order is undecided, since the lowest states are too close to rank with confidence.", "The gap depends on the order: in r²SCAN+U and on the same k-points, another state, with a net moment of 3.0 μB per formula unit, has a gap that is 0.16 eV narrower."]}, "run_times": {"this_property": ["HSE06 single point with band energies (18 atoms, 24 k-points, bands at 2 k-points, spin-polarised): 78 s on 16 vCPUs (AMD EPYC).", "PBEsol+U single point (18 atoms, 9 k-points, spin-polarised): 14 s on 4 vCPUs (AMD EPYC).", "HSE06 single point (18 atoms, 24 k-points, spin-polarised): 2.0 min on 16 vCPUs (AMD EPYC).", "r²SCAN+U single point with independent-particle optics, 2 runs (18 atoms, 150 k-points, spin-polarised): 43 s (1 k-point for the optics, 52 empty bands) and 54 min (84 empty bands) on 16 vCPUs (AMD EPYC).", "Together these used 16 vCPU-hours."]}}